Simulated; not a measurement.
{"formula": "Tl3PS4", "space_group": "Pnma", "property": "relaxed structure and ground state", "method": {"name": "r²SCANh", "program": "dft", "in_general": "The crystal is relaxed with density functional theory in a plane-wave PAW code, using r²SCANh, a hybrid of r²SCAN with a tenth of exact exchange, with spin. DFT starts from a learned potential's guess (PET-MAD or PET-OMat) where that lies near the starting structure, and from the starting structure too where the guess goes far. A few collinear magnetic orders are tried wherever a moment survives, and the relaxation keeps the starting symmetry unless such an order lowers it. All this is at 0 K, for perfectly ordered crystals, without zero-point energy, spin–orbit coupling, a Hubbard U or long-range dispersion forces. Here r²SCAN relaxes each crystal first and searches its magnetic orders. r²SCANh then relaxes it again on a coarser k-mesh, and its energy is corrected to the usual mesh by the change that r²SCAN shows between the two. That leaves an error of about 2 meV per atom in an insulator, and up to 20 in a metal. Where both functionals give a crystal no moments and a gap of over 0.15 eV, and r²SCAN shows that the coarser mesh displaces its structure, that is corrected in the same way.", "caveats": ["Spin–orbit coupling, which is left out, may narrow this gap. In our tests on 202 insulators with thallium, pooled over methods from PBE and r²SCAN to hybrids and G₀W₀, it took 0.15 eV off the gap in the median, and up to 1.0."]}, "structure": {"cell": {"a": 8.9, "b": 10.974, "c": 9.108}, "sites": [["Tl", "4c", 0.1093, 0.25, 0.1117], ["Tl", "8d", 0.0601, 0.5517, 0.3021], ["P", "4c", 0.2226, 0.25, 0.5279], ["S", "4c", 0.0113, 0.25, 0.441], ["S", "4c", 0.2006, 0.25, 0.7537], ["S", "8d", 0.1623, 0.5974, 0.9665]], "relaxed_in": "r²SCANh", "starting_structure": "a measured one from the Crystallography Open Database", "before_relaxation": {"space_group": "Pnma", "cell": {"a": 8.733, "b": 10.849, "c": 8.959}, "sites": [["Tl", "4c", 0.1219, 0.25, 0.1115], ["Tl", "8d", 0.0551, 0.5488, 0.3029], ["P", "4c", 0.224, 0.25, 0.527], ["S", "4c", 0.011, 0.25, 0.438], ["S", "4c", 0.202, 0.25, 0.755], ["S", "8d", 0.16, 0.5964, 0.965]]}}, "values": {"volume_Å3_per_atom": 27.8, "density_g_per_cm3": 5.77, "formation_energy_eV_per_atom": -0.539, "band_gap_eV": 2.98, "least_direct_gap_eV": 2.99, "magnetic_order": "none"}, "measured": ["Measured at an unlisted temperature: a = 8.733 Å, b = 10.849 Å and c = 8.959 Å (Bulletin de la Societe Chimique de France, page 429, 1981; COD 1530880). The relaxed volume is 4.8% larger. In the measured cell, the relaxed fractional coordinates put every atom within 0.11 Å of its measured place."], "notes_on_the_results": {"notes": ["Relaxed Tl₃PS₄: space group Pnma, 32 atoms in the primitive cell, 27.80 Å³ per atom, 5.77 g/cm³", "Neighbours: Tl1 has 5 S at 3.03 to 3.61 Å and 2 Tl at 3.76 Å [4 more S at 4.06 to 4.17 Å]. Tl2 has 7 S at 3.08 to 3.57 Å and 1 Tl at 3.76 Å [1 more S at 4.15 Å]. P has 4 S (3 at 2.04 and 1 at 2.07 Å). S1 has 1 P at 2.04 Å and 6 Tl at 3.12 to 3.61 Å. S2 has 1 P at 2.07 Å and 5 Tl (2 at 3.08, 2 at 3.22 and 1 at 3.36 Å). S3 has 1 P at 2.04 Å and 4 Tl at 3.03 to 3.55 Å. The shortest Tl–P distance is 3.67 Å.", "Formation energy: −0.539 eV per atom, from hcp Tl (space group P6_3/mmc), black P (space group Cmce; measured enthalpies usually start from red P or else from white P, which lies higher) and orthorhombic S₈ (space group Fddd).", "Magnetism: no moments.", "r²SCAN had relaxed the crystal to 27.74 Å³ per atom.", "Band gap (r²SCANh): 2.98 eV, indirect, from Γ to a point near k = (0, 0.22, 0). At their nearest, the two edges' k-points lie 0.13 Å⁻¹ apart. The least direct gap is 2.99 eV, at Γ. Spin–orbit coupling, which is left out, may narrow this gap. In our tests on 202 insulators with thallium, pooled over methods from PBE and r²SCAN to hybrids and G₀W₀, it took 0.15 eV off the gap in the median, and up to 1.0. On this structure r²SCAN's gap is 2.46 eV, and its least direct gap is 2.48 eV. Here k is in the reciprocal axes of the conventional cell."]}, "run_times": {"this_calculation": ["The learned potential PET-MAD, first guess at the structure, which DFT may not use (32 atoms): 10 s on 4 vCPUs (Intel Xeon).", "r²SCAN single point, 2 runs (32 atoms): 19 s (3×3×3 k-mesh, spin-polarised) and 27 s (54 k-points) on 16 vCPUs.", "r²SCAN single point (32 atoms, 8 k-points): 13 s on 4 vCPUs (AMD EPYC).", "r²SCAN relaxation, 2 runs (32 atoms): 25 s (54 k-points, 2 steps) and 26 s (3×3×3 k-mesh, 7 steps) on 16 vCPUs (AMD EPYC).", "r²SCANh relaxation (32 atoms, 8 k-points, 5 steps): 76 s on 32 vCPUs (Intel Xeon).", "r²SCAN single point with band energies, 2 runs (32 atoms, 3×3×3 k-mesh): 10 s (bands at 11 k-points) and 18 s (bands at 48 k-points) on 16 vCPUs (AMD EPYC).", "r²SCANh single point with band energies (32 atoms, 12 k-points, bands at 3 k-points): 50 s on 32 vCPUs (AMD EPYC).", "Together these used 1.7 vCPU-hours."]}}